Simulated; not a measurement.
{"formula": "Cr", "space_group": "Im-3m", "property": "plasma frequency and Fermi velocity", "method": {"name": "r²SCAN", "program": "The DFT code and BoltzTraP2 26.3.1", "known_error": "In our tests on 28 metals, its plasma frequencies missed the measured ones by 13% in the median and were mostly too high, most of all in the magnets Fe and FeSn, at 1.7 and 2.6 times the measured."}, "notes": ["BoltzTraP2 interpolated the bands from 280 irreducible k-points. The sums over the Fermi surface are at 300 K, without spin–orbit coupling. The plasma frequency is Drude's, unscreened. All electrons are taken to have one mean free path λ, which isn't calculated. Correlations that make electrons heavier are left out.", "These are the figures of the magnetic order that is given, and can change much with that order.", "The remaining notes are on the crystal's structure and ground state.", "r²SCAN can give a metal moments that are too large, or that the real one lacks, and can choose the wrong order.", "r²SCAN's large moments on Cr made several metals' volumes over 5% too large in our tests."], "caution": "The crystal's structure or ground state is in some doubt; see the notes after the results.", "values": {"plasma_frequency_eV": 1.98, "rms_fermi_velocity_1e5_m_per_s": 4.31, "resistivity_times_mean_free_path_1e-16_ohm_m2": 57.2}, "structure": {"cell": {"a": 2.961}, "sites": [["Cr", "2a", 0, 0, 0]], "relaxed_in": "r²SCAN", "starting_structure": "a measured one from the Crystallography Open Database"}, "ground_state": {"method": "r²SCAN", "program": "dft", "energy_above_hull_meV_per_atom": 0, "magnetic_order": "antiferromagnetic"}, "notes_on_the_results": {"notes": ["The remaining notes are on the crystal's structure and ground state.", "Its volume ends 8% larger than in the measured structure from which it began, which is beyond the usual error.", "Learned potentials relaxed some other structures of this formula and put them higher, and DFT didn't calculate them, so one may still be lower."]}, "run_times": {"this_property": ["r²SCAN single point with band energies, 3 runs (2 atoms, 8,788 k-points, spin-polarised): from 5 s (bands at 320 k-points) to 7 s (bands at 280 k-points) on 4 vCPUs (AMD EPYC), summing to 18 s.", "BoltzTraP2, band interpolation and Boltzmann transport, 2 runs (2 atoms, 8 bands): 10 s (110 irreducible k-points) and 13 s (280 irreducible k-points) on 4 vCPUs (Intel Xeon).", "Together these used 2.7 vCPU-minutes."]}}